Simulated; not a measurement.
{"formula": "Rb3YNb2O8", "space_group": "P-3m1", "property": "band gap", "method": {"name": "HSE06, without phonons or spin–orbit coupling, but for the values that name the coupling", "program": "dft"}, "values": {"band_gap_eV": 5.94, "gap_type": "indirect", "valence_top_at": "M", "conduction_bottom_at": "Γ", "least_direct_gap_eV": 6.03, "least_direct_gap_at": "Γ", "band_gap_with_spin_orbit_eV": 5.91}, "structure": {"cell": {"a": 6.19, "c": 7.898}, "sites": [["Rb", "1a", 0, 0, 0], ["Rb", "2d", "1/3", "2/3", 0.3184], ["Y", "1b", 0, 0, 0.5], ["Nb", "2d", "1/3", "2/3", 0.7557], ["O", "2d", "1/3", "2/3", 0.9822], ["O", "6i", 0.1701, 0.8299, 0.6709]], "relaxed_in": "r²SCAN", "starting_structure": "a calculated one from the Alexandria database"}, "ground_state": {"method": "r²SCAN", "program": "dft", "energy_above_hull_meV_per_atom": 0, "band_gap_eV": 4.88, "magnetic_order": "none"}, "notes_on_the_results": {"notes": ["The gap with spin–orbit coupling is HSE06's, less the 0.03 eV that the coupling takes from the gap in r²SCAN on this structure."], "on_the_method": {"known_error": "In our tests on 35 oxides of early transition metals to which it gave over 4 eV, HSE06's gap was always wider than the measured one, mostly an edge of absorption, by 1.0 eV on average."}}, "run_times": {"this_property": ["HSE06 single point with band energies (14 atoms, 18 k-points, bands at 2 k-points): 24 s on 16 vCPUs (Intel Xeon).", "r²SCAN+SOC single point with band energies (14 atoms, 36 k-points, with a search for the band edges over many further k-points): 7 s on 16 vCPUs (AMD EPYC).", "Together these used 8.3 vCPU-minutes.", "Of these, the runs added for a study of the band edges with spin–orbit coupling (methods run: r²SCAN+SOC) used 1.9 vCPU-minutes.", "A calculation may also rest on runs that weren't added for it."]}}